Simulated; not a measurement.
{"formula": "C13H13NO2", "space_group": "P2_1", "property": "Bader charges", "method": {"name": "r²SCAN+rVV10, with Bader's analysis of the density", "program": "our DFT code", "known_error": "In our tests on over 100 crystals, our DFT code's and VASP's mean charges of an element differed by 0.01 e in the median, and by about 0.3 e at most, in perchlorates, where our DFT code's match a calculation with all the electrons."}, "notes": ["Sites are numbered by element in the order of the structure's list, and are given only where an element's atoms differ by 0.05 e or more.", "A Bader charge is not an oxidation state: in a salt it's usually smaller, and in an alloy it also counts how the atoms share the space.", "Our own script averages the atoms' charges, and gives any maximum of the density on a bond between two like atoms of a non-metal or metalloid to those atoms.", "The remaining notes are on the crystal's structure and ground state.", "In a crystal of molecules, the gap in r²SCAN+rVV10 was typically 35 to 45% narrower than by G₀W₀ in our tests."], "values": {"mean_charges_e": {"C": 0.16, "H": 0.12, "O": -1.18, "N": -1.26}, "charges_of_unlike_sites_e": {"C1": -0.03, "C2": 0.44, "C3": -0.01, "C4": -0.03, "C5": -0.02, "C6": -0.03, "C7": 0.46, "C8": 0.5, "C9": -0.03, "C10": -0.01, "C11": 0.4, "C12": -0.02, "C13": 0.45, "H1": 0.08, "H2": 0.07, "H3": 0.08, "H4": 0.08, "H5": 0.06, "H6": 0.05, "H7": 0.06, "H8": 0.05, "H9": 0.04, "H10": 0.07, "H11": 0.44, "H12": 0.04, "H13": 0.44}, "mean_basin_volumes_Å3": {"C": 10.2, "H": 6.0, "O": 14.3, "N": 16.8}}, "structure": {"cell": {"a": 7.421, "b": 5.331, "c": 13.359, "beta": 94.79}, "sites": [["C", "2a", 0.009, 0, 0.106], ["C", "2a", 0.0164, 0.2946, 0.833], ["C", "2a", 0.1236, 0.6268, 0.1912], ["C", "2a", 0.1277, 0.4481, 0.6385], ["C", "2a", 0.154, 0.4523, 0.537], ["C", "2a", 0.1768, 0.0389, 0.0697], ["C", "2a", 0.2023, 0.2542, 0.6985], ["C", "2a", 0.2532, 0.2627, 0.4948], ["C", "2a", 0.2908, 0.6659, 0.1547], ["C", "2a", 0.3021, 0.0669, 0.6571], ["C", "2a", 0.3208, 0.8747, 0.0946], ["C", "2a", 0.3286, 0.0701, 0.5551], ["C", "2a", 0.3537, 0.0774, 0.3479], ["H", "2a", 0.0498, 0.595, 0.6708], ["H", "2a", 0.1008, 0.6308, 0.9128], ["H", "2a", 0.1019, 0.4676, 0.2392], ["H", "2a", 0.0968, 0.6008, 0.4889], ["H", "2a", 0.1977, 0.2023, 0.0239], ["H", "2a", 0.2859, 0.8997, 0.361], ["H", "2a", 0.3573, 0.9161, 0.7047], ["H", "2a", 0.3413, 0.1175, 0.2678], ["H", "2a", 0.4006, 0.5352, 0.1734], ["H", "2a", 0.4051, 0.9211, 0.5238], ["H", "2a", 0.4046, 0.3561, 0.8953], ["H", "2a", 0.4964, 0.0624, 0.3754], ["H", "2a", 0.5058, 0.0901, 0.0306], ["O", "2a", 0.1876, 0.2486, 0.8013], ["O", "2a", 0.2676, 0.2806, 0.3942], ["N", "2a", 0.4888, 0.9137, 0.0578]], "relaxed_in": "r²SCAN+rVV10", "starting_structure": "a measured one from the Crystallography Open Database"}, "ground_state": {"method": "r²SCAN+rVV10", "program": "our DFT code", "energy_above_hull_meV_per_atom": 205, "magnetic_order": "none"}, "notes_on_the_results": {"notes": ["The basins leave out 3% of the cell, where the density is under 0.001 electrons per bohr³."]}, "run_times": {"this_property": ["Our DFT code, r²SCAN+rVV10 single point with Bader charges (58 atoms, 80 k-points): 38 s on 16 vCPUs (AMD EPYC)."]}}